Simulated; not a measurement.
{"formula": "HgCd2Te3", "space_group": "Cmc2_1", "property": "effective masses", "method": {"name": "r²SCAN+rVV10 without spin–orbit coupling or phonons, as the bare bands' conductivity masses, averaged over each edge's carriers at 300 K", "program": "The DFT code and BoltzTraP2 26.3.1", "known_error": "In our tests against HSE06 with spin–orbit coupling, r²SCAN's mean masses were 8% off for the electrons of 12 semiconductors and 13% off for the holes of nine, which were mostly too light."}, "notes": ["A carrier's mass is the harmonic mean over directions.", "The distance to the next band is the least at one k-point, among the states within 0.1 eV of the edge.", "Spin–orbit coupling on its heavy atoms can change the masses markedly.", "Spin–orbit coupling splits a degenerate valence top, and can make the holes' density-of-states mass lighter.", "The remaining notes are on the crystal's structure and ground state.", "The ground state's two gaps alone don't show whether spin–orbit coupling has inverted the bands.", "Without spin–orbit coupling, a narrow gap in r²SCAN+rVV10 of a compound of Sb, Te, Hg or Tl can be too wide as well as too narrow.", "With spin–orbit coupling a gap in r²SCAN+rVV10 is usually too narrow, unless the bands are inverted, so it needn't be nearer the real one than the gap without."], "values": {"electron_mass_mₑ": 0.068, "electron_masses_by_direction_mₑ": {"along c": 0.064, "along b": 0.07, "along a": 0.07}, "electron_density_of_states_mass_mₑ": 0.062, "effective_density_of_conduction_states_at_300_K_per_cm3": 3.9e+17, "conduction_bottom_at": "Γ", "distance_to_the_next_conduction_band_eV": 0.81, "hole_mass_mₑ": 0.78, "hole_masses_by_direction_mₑ": {"along b": 0.69, "along a": 0.69, "along c": 1.0}, "hole_density_of_states_mass_mₑ": 1.2, "effective_density_of_valence_states_at_300_K_per_cm3": 3.3e+19, "valence_top_at": "Γ", "distance_to_the_next_valence_band_eV": 0.0}, "structure": {"cell": {"a": 13.802, "b": 7.971, "c": 7.563}, "sites": [["Hg", "4a", 0, 0.1668, 0], ["Cd", "8b", 0.1669, 0.3333, 0.4988], ["Te", "4a", 0, 0.167, 0.374], ["Te", "8b", 0.1669, 0.3338, 0.8723]], "relaxed_in": "r²SCAN+rVV10", "starting_structure": "a calculated one from the Open Quantum Materials Database"}, "ground_state": {"method": "r²SCAN+rVV10", "program": "dft", "energy_above_hull_meV_per_atom": 8, "magnetic_order": "none"}, "notes_on_the_results": {"notes": ["Two bands meet at the valence top."]}, "run_times": {"this_property": ["r²SCAN+rVV10 single point with band energies, 6 runs (12 atoms, 60 k-points): from 18 s (bands at 32 k-points) to 64 s (bands at 320 k-points) on 16 vCPUs (AMD EPYC), summing to 4.2 min.", "r²SCAN+rVV10 single point with band energies (12 atoms, 60 k-points, bands at 1 k-point): 32 s on 4 vCPUs (AMD EPYC).", "BoltzTraP2, band interpolation and Boltzmann transport (12 atoms, 5 bands, 397 irreducible k-points): 7 s on 4 vCPUs (AMD EPYC).", "Together these used 70 vCPU-minutes."]}}